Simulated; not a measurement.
{"step": "SiI3N(C(CH3)(NCH3))(CH3)* → Me-amd* + SiI3*", "abbreviations": {"Me-amd": "N,N'-dimethylacetamidinate, C4H9N2"}, "face": "NiSi(111)", "about": "Part of a network of reactions for the thermal atomic layer deposition of NiSi on itself. The slab was cut from the crystal at rev-vdW-DF2's lattice (a = 5.156, b = 3.364, c = 5.600 Å), and is 8.2 Å thick, with its lowest 57% of atoms held and Ni and Si outermost. In rev-vdW-DF2 it had the lowest surface energy, by only 1 to 3%, of 39 endings of 9 low-index faces that aren't polar, each in its smallest cell, at chemical potentials midway between those of the film's equilibria with its two neighbouring solids. In rev-vdW-DF2's tests of this slab with Cl, CO and an adatom, a finer k-mesh than the energies' moved an energy of adsorption by up to 0.01 eV (0.8%), a wider cell (where the site was the same) by 0.009 eV (0.7%), and more held layers by 0.03 eV (2.3%), where the percentages are of those energies' mean size.", "method": "Plane-wave PAW DFT in our DFT code. rev-vdW-DF2 made the structures and vibrations, from starts that learned potentials proposed, and r²SCAN+rVV10, optB88-vdW and RPBE are single points on those structures. optB88-vdW is close kin to rev-vdW-DF2, so their agreement shows little, and RPBE has no dispersion, so it binds large fragments too weakly. A star marks what is adsorbed. Each fragment is alone in its cell on a clean face, where a film that grows is crowded and rough. Energies are electronic, with no zero-point energy unless they say so. The slab is Ni56Si64, with its lowest 68 atoms held, in a cell of 1.54 nm² by 27.5 Å, with a dipole correction. Its k-mesh is 2×2 shifted for structures and 3×3 shifted for energies, which are extrapolated from a Gaussian smearing of 0.2 eV. Each energy had a search for lower electronic states. rev-vdW-DF2's also tested for a magnet, and the other methods have spin only where it found one. Wavenumbers are with the slab held still, so by the reduced mass the stretch of a bond to one of its atoms is too low, by up to about half where that atom is much the lighter. Reactants and products are each at their lowest found, and apart, from runs that aren't among those timed here. For a metal complex that any cycle doses, a whole silane, H2, O2, O3 and N2O, that is only among the forms in which it lands from the gas. Free molecules and solids were relaxed in rev-vdW-DF2 too, in cells and meshes of their own, and each method has one cutoff for them and the slab. Atoms count as bonded within 1.22 times the sum of their covalent radii plus 0.1 Å, and hollows of different stacking aren't told apart.", "search": "The learned potential PET-MAD began 18 scans and 40 guesses with the bonds half made, and refined the lowest, which it also tried at 24 other places. Another learned potential climbed from 32 copies of the lowest tops. DFT tried 3 of the lowest paths, and a lower one may exist. Moves between sites and conformers are taken to be faster than the step. One calculator jumped between all these structures, which is the likely cause of any warning on its trajectory's energy.", "known_errors": ["Against 15 barriers of small molecules on Ru, Rh, Ir and NiAl, derived from measurements (three are those of functionals that match molecular beams, one of them RPBE), the mean absolute error was 0.41 eV (46% of the mean size) in rev-vdW-DF2, 0.50 (55%) in r²SCAN+rVV10, 0.35 (39%) in optB88-vdW and 0.16 (18%) in RPBE. On average rev-vdW-DF2 put the 7 from the gas 0.56 eV (77%) too low, the 5 splittings on the surface 0.29 eV (31%) too low and the 3 recombinations 0.28 eV (22%) too high. In rev-vdW-DF2, 29 differences between them of over 0.2 eV (0.87 on average) were 58% off, and 86% had the right sign. So rev-vdW-DF2 missed our pass mark (0.2 eV and 25%, with differences under 50% off and 85% right in sign). RPBE met it. Trends between faces are barely tested. No measured case had a halogen, a precursor or a large ligand, or was on Mo or a silicide.", "A random 162 steps were searched again on PET-MAD alone, about three times as hard and from another seed. In rev-vdW-DF2 its top was over 0.1 eV lower (about 14% of a typical barrier) in 24, and that much higher in 11. Only 10 of the lower ones were converged saddles that lead to the products, and those were at most 0.5 eV lower.", "As a test of the program alone, VASP made r²SCAN+rVV10 single points on the same structures for 1099 steps of smaller fragments without spin. Its barriers differed from our DFT code's by a mean 0.004 eV (0.6% of their mean size), and by at most 0.03."], "outcome": "On the lowest proposed path DFT couldn't converge this step's saddle, so the barrier is only an estimate, which may be too high or too low. The top is no stationary point: DFT relaxed it with its reacting coordinates held where PET-MAD's path was highest, and with springs on any other bond within the adsorbate that was about to part. Its distances from the slab were held too, as a first relaxation slid away from that point or was otherwise unsound. ", "reaction_energy_eV": {"rev-vdW-DF2": -1.98, "r²SCAN+rVV10": -2.08, "optB88-vdW": -1.9, "RPBE": -2.08, "range": "0.18 eV, 9% of their mean size (0.18 eV without RPBE)", "signs": "agree"}, "in_rev-vdW-DF2": {"apart": {"SiI3N(C(CH3)(NCH3))(CH3)*": "N to 1 Si; C to 1 Si; I to 1 Si", "Me-amd*": "N to 1 Si (×2)", "SiI3*": "Si to 1 Ni; I to 1 Si"}, "at_the_top": {"bonds_to_the_slab_Å": {"N5–Si(s)": [1.86]}, "own_bonds_Å": {"C1–N5": 1.46, "N5–C6": 1.34, "C6–C7": 1.49, "C6–N11": 1.37, "N11–C12": 1.5, "N11–Si16": 1.9, "Si16–I17": 2.47, "Si16–I18": 2.52, "Si16–I19": 2.53}, "bader_charge_e": -0.32, "bader_charges_e": {"C1": 0.31, "N5": -1.39, "C6": 0.95, "C7": -0.01, "N11": -1.36, "C12": 0.26, "Si16": 1.68, "I17": -0.38, "I18": -0.43, "I19": -0.29}, "work_function_eV": {"clean": 4.92, "with_it": 4.18}, "largest_move_of_a_slab_atom_Å": 0.14, "wavenumbers_cm-1": "70i 7 30 33 45 54 61 79 92 94 129 150 163 176 211 226 232 247 257 277 321 364 385 386 404 467 565 633 801 903 982 1005 1056 1079 1085 1124 1144 1303 1345 1353 1388 1395 1414 1423 1426 1431 1435 1474 2897 2915 2919 2977 2984 3012 3024 3029 3061", "structure_Å": "C1 0.00 0.00 2.26; H2 -0.08 0.05 3.36; H3 -0.48 0.89 1.82; H4 1.06 0.01 1.99; N5 -0.59 -1.25 1.78; C6 -1.72 -1.67 2.35; C7 -2.64 -0.69 3.00; H8 -2.43 -0.63 4.08; H9 -2.53 0.30 2.55; H10 -3.69 -1.00 2.90; N11 -1.98 -3.02 2.32; C12 -0.85 -3.93 2.69; H13 -0.87 -4.09 3.78; H14 0.10 -3.47 2.41; H15 -0.95 -4.89 2.17; Si16 -3.64 -3.65 2.99; I17 -3.69 -6.11 2.88; I18 -3.30 -3.24 5.45; I19 -5.94 -2.66 2.63; Si(s) -0.28 -1.78 0.02"}}, "notes": ["SiI3N(C(CH3)(NCH3))(CH3)* is taken as it lands from the gas, with no full bond from its Si to the slab. A form with one may be much lower, and may be the one in which it lands on another face.", "Whatever has over nine atoms other than H is in a wider cell than the rest. Each energy is taken against its own cell's clean slab.", "In RPBE the reactant lies above the free molecule at this structure, so that method's rates here mean little."], "run_times": ["a search for a fragment's poses with the learned potential PET-MAD (139 atoms): 1,394 s on 16 vCPUs (AMD EPYC).", "a search for a step's saddles with the learned potential PET-MAD (139 atoms): 3,907 s on 16 vCPUs (AMD EPYC).", "rev-vdW-DF2 search for a saddle and its ends in our DFT code, with the learned potential PET-MAD choosing the steps, 3 runs (139 atoms): 1,153 to 6,797 s each on 16 vCPUs (AMD EPYC).", "rev-vdW-DF2 relaxation of a slab in our DFT code (120 atoms): 55 s on 16 vCPUs (AMD EPYC).", "rev-vdW-DF2 single point on a slab in our DFT code, with a search for lower electronic states, 3 runs (120 to 139 atoms): 36 to 822 s each on 16 vCPUs (AMD EPYC).", "r²SCAN+rVV10 single point on a slab in our DFT code, with a search for lower electronic states, 2 runs (120 to 139 atoms): 214 to 326 s each on 16 vCPUs (AMD EPYC).", "optB88-vdW single point on a slab in our DFT code, with a search for lower electronic states, 2 runs (120 to 139 atoms): 69 to 106 s each on 16 vCPUs (AMD EPYC).", "RPBE single point on a slab in our DFT code, with a search for lower electronic states, 2 runs (120 to 139 atoms): 54 to 80 s each on 16 vCPUs (AMD EPYC).", "searches for saddles and their ends with a learned potential, and not DFT (139 atoms): 27 s on one shared H100.", "rev-vdW-DF2 relaxation of a held top in our DFT code, with the learned potential PET-MAD choosing the steps, 2 runs (139 atoms): 139 to 293 s each on 16 vCPUs (AMD EPYC).", "rev-vdW-DF2 force constants of an adsorbate by finite differences in our DFT code, 4 runs (139 atoms): 1,075 to 1,537 s each on 16 vCPUs (AMD EPYC, Intel Xeon)."]}